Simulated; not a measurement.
{"formula": "C7H10NO6P", "space_group": "P-1", "property": "effective masses", "method": {"name": "r²SCAN+rVV10 without spin–orbit coupling or phonons, as the bare bands' conductivity masses, averaged over each edge's carriers at 300 K", "program": "The DFT code and BoltzTraP2 26.3.1"}, "notes": ["A carrier's mass is the harmonic mean over directions.", "The distance to the next band is the least at one k-point, among the states within 0.1 eV of the edge.", "Values are capped at 50 mₑ. A heavier mass is only rough, and the interpolation's noise can make it far too light.", "Coordinates of k are in the reciprocal axes of the conventional cell.", "The remaining notes are on the crystal's structure and ground state.", "In a crystal of molecules, the gap in r²SCAN+rVV10 was typically 35 to 45% narrower than by G₀W₀ in our tests."], "values": {"electron_mass_mₑ": 4.3, "electron_masses_by_direction_mₑ": {"at 24° from [1−10]": 2.9, "at 16° from [110]": 3.6, "at 8° from the normal to the ab plane": 13}, "electron_density_of_states_mass_mₑ": 3.9, "effective_density_of_conduction_states_at_300_K_per_cm3": 1.9e+20, "conduction_bottom_at": "zone-boundary point k = (0, 0.5, −0.5)", "distance_to_the_next_conduction_band_eV": 0.06, "hole_mass_mₑ": 6.3, "hole_masses_by_direction_mₑ": {"at 14° from a": 2.7, "at 17° from the normal to the ac plane": 10, "at 8° from the normal to the ab plane": "over 50"}, "hole_density_of_states_mass_mₑ": 9.3, "effective_density_of_valence_states_at_300_K_per_cm3": 7.1e+20, "valence_top_at": "zone-boundary point k = (0.5, 0, 0)", "distance_to_the_next_valence_band_eV": 0.01}, "structure": {"cell": {"a": 4.806, "b": 9.8, "c": 10.181, "alpha": 106.78, "beta": 100.27, "gamma": 94.4}, "sites": [["C", "2i", 0.0339, 0.1833, 0.4488], ["C", "2i", 0.0908, 0.7426, 0.3232], ["C", "2i", 0.1206, 0.3769, 0.7168], ["C", "2i", 0.1308, 0.8387, 0.4586], ["C", "2i", 0.2399, 0.3033, 0.4896], ["C", "2i", 0.274, 0.7645, 0.2265], ["C", "2i", 0.2831, 0.4003, 0.6239], ["H", "2i", -0.0042, 0.8928, 0.6552], ["H", "2i", 0.0219, 0.5404, 0.8777], ["H", "2i", 0.1544, 0.0056, 0.91], ["H", "2i", 0.2061, 0.4239, 0.9339], ["H", "2i", 0.2936, 0.9312, 0.491], ["H", "2i", 0.3716, 0.3185, 0.4176], ["H", "2i", 0.3763, 0.543, 0.8763], ["H", "2i", 0.3315, 0.8135, 0.839], ["H", "2i", 0.4486, 0.4923, 0.6594], ["H", "2i", 0.4609, 0.1045, 0.8044], ["P", "2i", 0.2257, 0.2072, 0.0795], ["O", "2i", 0.0465, 0.8451, 0.8852], ["O", "2i", 0.2405, 0.1087, 0.9268], ["O", "2i", 0.262, 0.3623, 0.0818], ["O", "2i", 0.2871, 0.6719, 0.1188], ["O", "2i", 0.4278, 0.8936, 0.2681], ["O", "2i", 0.4776, 0.1813, 0.1873], ["N", "2i", 0.1845, 0.4771, 0.8581]], "relaxed_in": "r²SCAN+rVV10", "starting_structure": "a measured one from the Crystallography Open Database"}, "ground_state": {"method": "r²SCAN+rVV10", "program": "dft", "energy_above_hull_meV_per_atom": 128, "magnetic_order": "none"}, "notes_on_the_results": {"notes": ["Holes, whose edge lies at the zone-boundary point k = (0.5, 0, 0): 2.72 mₑ at 14° from a, 10.2 at 17° from the normal to the ac plane and 98 at 8° from the normal to the ab plane, with a harmonic mean of 6.31. Their density-of-states mass, with all bands and valleys, is 9.32 mₑ. At the edge's own wavevector, the next band lies 0.13 eV lower. Among the states within 0.1 eV of the edge, that vertical distance falls to about 0.01 eV.", "The remaining notes are on the crystal's structure and ground state.", "Its volume ends 5% smaller than in the measured structure from which it began. The calculation leaves out thermal and zero-point expansion."], "on_the_method": {"known_error": "We have no test on crystals of molecules or on bands as narrow as its electrons' and holes', whose masses depend strongly on the functional, and whose real carriers often hop as small polarons."}}, "run_times": {"this_property": ["r²SCAN+rVV10 single point with band energies, 5 runs (50 atoms, 24 k-points): from 15 s (bands at 68 k-points) to 72 s (bands at 320 k-points) on 16 vCPUs, summing to 3.4 min.", "BoltzTraP2, band interpolation and Boltzmann transport (50 atoms, 8 bands, 593 irreducible k-points): 8 s on 4 vCPUs (AMD EPYC).", "Together these used 55 vCPU-minutes."]}}